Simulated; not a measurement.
{"formula": "SrCa2SnSe4", "space_group": "P2/m", "property": "relaxed structure and formation energy", "method": {"name": "r²SCAN+rVV10", "program": "dft", "known_error": "On compounds with a large volume per atom in our tests, it missed measured formation enthalpies by 0.06 eV per atom and volumes by 1.7% on average. Its competing phases and elements may have used any of our builds. Put on one zero, their energies agreed within 0.13 meV per atom in nine of ten, but about one magnetic run in fifty ended in another state."}, "notes": ["A learned potential took the relaxation's first steps, and DFT finished it. No distortion of lower symmetry was looked for, except any that an order of spins or orbitals brings, so the crystal may be unstable against one.", "The values with spin–orbit coupling rest on a further run, with no atom moved. All the others leave it out.", "The hull is built from a list of measured and predicted phases of these elements, in the same method. Most of those were relaxed by a learned potential and then loosely by DFT, which in a few left the potential's cell as it was.", "A label such as Ca1 counts that element's sites, in the structure's order.", "The formation energy is relative to fcc Sr (ferromagnetic in r²SCAN+rVV10, unlike the real metal; the moments lower that metal by about 8 meV per Sr atom), fcc Ca, grey Sn and trigonal Se.", "Our list of phases has no other structure of this formula, so none was compared.", "The gap in r²SCAN+rVV10 is typically 20 to 30% too narrow, by our tests."], "values": {"formation_energy_eV_per_atom": -1.843, "energy_above_hull_meV_per_atom": 42, "cohesive_energy_eV_per_atom": 4.42, "band_gap_eV": 2.01, "gap_is_direct": false, "least_direct_gap_eV": 2.11, "density_g_per_cm3": 4.56, "volume_Å3_per_atom": 27.43, "magnetic_order": "none", "formation_energy_with_spin_orbit_eV_per_atom": -1.839, "band_gap_with_spin_orbit_eV": 1.97, "least_direct_gap_with_spin_orbit_eV": 2.06, "dimensions_of_bonding": 3, "is_polar": false, "nearest_neighbours_Å": {"Ca–Se": 2.96, "Sn–Se": 3.05, "Sr–Se": 3.07}, "neighbours": {"Sr": "6 Se at 3.07 Å [SrSe₆ octahedron]", "Ca1": "6 Se at 2.99 Å [CaSe₆ octahedron]", "Ca2": "6 Se at 2.96 Å [CaSe₆ octahedron]", "Sn": "6 Se at 3.05 Å [SnSe₆ octahedron]", "Se1": "3 Ca (1 at 2.96 and 2 at 2.99 Å), 2 Sn at 3.05 Å and 1 Sr at 3.07 Å", "Se2": "3 Ca (2 at 2.96 and 1 at 2.99 Å), 1 Sn at 3.05 Å and 2 Sr at 3.07 Å"}, "lowest_mixture_of_other_formulas": [{"formula": "CaSe", "space_group": "Fm-3m", "share_of_atoms": 0.5, "formation_energy_eV_per_atom": -2.337, "structure_is_from": "the Materials Project"}, {"formula": "SnSe", "space_group": "Pnma", "share_of_atoms": 0.25, "formation_energy_eV_per_atom": -0.478, "structure_is_from": "the Materials Project"}, {"formula": "SrSe", "space_group": "Fm-3m", "share_of_atoms": 0.25, "formation_energy_eV_per_atom": -2.388, "structure_is_from": "the Materials Project"}], "energy_above_that_mixture_meV_per_atom": 42}, "structure": {"cell": {"a": 7.366, "b": 4.256, "c": 7.42, "beta": 109.37}, "sites": [["Sr", "1a", 0, 0, 0], ["Ca", "1f", 0, 0.5, 0.5], ["Ca", "1g", 0.5, 0, 0.5], ["Sn", "1e", 0.5, 0.5, 0], ["Se", "2m", 0.2496, 0, 0.7401], ["Se", "2n", 0.2567, 0.5, 0.2617]], "relaxed_in": "r²SCAN+rVV10", "before_relaxation": {"source": "a calculated one from the Alexandria database", "space_group": "P2/m", "cell": {"a": 7.442, "b": 4.298, "c": 7.487, "beta": 109.4}, "sites": [["Sr", "1a", 0, 0, 0], ["Ca", "1f", 0, 0.5, 0.5], ["Ca", "1g", 0.5, 0, 0.5], ["Sn", "1e", 0.5, 0.5, 0], ["Se", "2m", 0.2492, 0, 0.7397], ["Se", "2n", 0.2567, 0.5, 0.2615]]}}, "notes_on_the_results": {"notes": ["Through its 6 Se, Sr shares edges with 2 Sr, 6 Ca and 4 Sn, and corners with 6 Ca. Through its 6 Se, Ca1 shares edges with 4 Sr, 6 Ca and 2 Sn, and corners with 6 Sn. Through its 6 Se, Ca2 shares edges with 2 Sr, 6 Ca and 4 Sn, and corners with 6 Sr. Through its 6 Se, Sn shares edges with 4 Sr, 6 Ca and 2 Sn, and corners with 6 Ca.", "No moments survive from a start with parallel spins.", "The band gap is indirect, from the zone-boundary point k = (0, 0, 0.5) to the zone-boundary point k = (0.5, 0, 0). The least direct gap lies at the zone-boundary point k = (0, 0, 0.5). Here k is in the reciprocal axes of the conventional cell."]}, "run_times": {"relaxation_and_ground_state": ["The learned potential PET-MAD, first guess at the structure, which DFT may not use (8 atoms): 13 s on 4 vCPUs (AMD EPYC).", "r²SCAN+rVV10 single point, 2 runs (8 atoms): 11 s (32 k-points) and 15 s (48 k-points, spin-polarised) on 4 vCPUs (AMD EPYC).", "r²SCAN+rVV10 relaxation (8 atoms, 48 k-points, 5 steps): 13 s on 4 vCPUs (AMD EPYC).", "r²SCAN+rVV10 relaxation (8 atoms, 168 k-points, 2 steps): 9 s on 16 vCPUs (AMD EPYC).", "r²SCAN+rVV10 single point with band energies (8 atoms, 48 k-points, bands at 109 k-points): 9 s on 16 vCPUs (AMD EPYC).", "r²SCAN+rVV10 single point with band energies, 2 runs (8 atoms, 48 k-points): 15 s (bands at 10 k-points) and 16 s (bands at 54 k-points) on 4 vCPUs (AMD EPYC).", "r²SCAN+rVV10+SOC single point with band energies (8 atoms, 32 k-points, bands at 11 k-points): 11 s on 16 vCPUs (AMD EPYC).", "Together these used 13 vCPU-minutes."]}}